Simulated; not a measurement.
{"material": "GaAs₀.₆₂₅P₀.₃₇₅/Ge on Ge(110)", "family": "junctions between semiconductors of different families", "design": {"substrate": "Ge", "face": "110", "first": "GaAs0.625P0.375", "second": "Ge"}, "junction": "GaAs₀.₆₂₅P₀.₃₇₅/Ge on Ge(110)", "substrate": "Ge", "face": "110", "method": "VASP. Each layer is strained to the substrate's lattice and relaxed in r²SCAN+rVV10. Its band edges are HSE06's, plus the shift that spin–orbit coupling gives the valence edge in r²SCAN. A superlattice of the two, relaxed in r²SCAN, lines them up. An alloy's conduction edge is the centre of its lowest unfolded valley. Its valence edge comes from the centre of its cell's three top levels, split again by the standard three-band formula, with its parents' calculated splitting under this strain and the cell's own strength of spin–orbit coupling.", "check_against_measurements": {"summary": "Against 14 measured junctions between families, the barrier for holes missed by 0.38 eV on average and by up to 0.75. Ten have germanium or its tin alloy as one side, six of them from one laboratory, and all ten steps came out too large in size. Only two join a III–V to a II–VI, and both came out about 0.2 eV too small. The other two, with silicon and copper chloride, came out 0.6 eV too small, and silicon-rich layers were left out of these rules after that was seen. Ten were measured on (001), where the offset depends on the interface's make-up, and all were calculated on (110). Barriers for electrons missed by 0.34 on average, their changes were no better than predicting none, and the gaps weren't scored.", "properties": {"barrier for holes": {"bar": "missed, with values 0.38 eV off on average against a bar of 0.34, though its error in a change is 0.17 where predicting no change has 0.49", "least_change_taken_as_resolved": "0.65 eV"}}, "failed": {"barrier for electrons": "an error in a change of 0.34 eV, against a bar of 0.17 and 0.33 for predicting no change"}}, "limits": "The atoms are at rest and the interfaces abrupt. Each layer is taken as coherent and uniform, whether or not it could be grown so. This method's gaps are mostly too small, by up to about 0.3 eV in cubic III–V compounds, 0.5 in cubic II–VI ones and 0.9 in ZnO, so it can close a narrow gap that is really open. Real interfaces between families mix and dope each other, which is left out. Against the centre of the top levels in cells of 256 atoms, in r²SCAN without spin–orbit coupling, an alloy's valence edge was mostly within 0.04 eV, but up to 0.12 too low in alloys of very unlike anions, whose highest, partly localised level lay up to 0.18 above it. The small cell also mixes the valleys, so the conduction edge can lie 0.3 eV above the cell's lowest level, and is then uncertain by about 0.1.", "definition": "A barrier is the step in energy that a carrier meets in passing from the first layer into the second, as the mean of the superlattice's two interfaces. For electrons it is the second layer's conduction edge less the first's, and for holes the first layer's valence edge less the second's.", "barriers_eV": {"HSE06": {"electrons": -0.139, "holes": -0.65}, "HSE06 with spin–orbit coupling": {"electrons": -0.139, "holes": -0.697}}, "alignment_as_calculated": "of type I, with both carriers in the second layer, though its smaller barrier is near enough to zero for the method's error to change the type", "first_layer": {"material": "GaAs0.625P0.375", "cell": "one special quasirandom structure of 32 atoms", "unstrained_a_by_Vegards_law_A": 5.57, "mean_strain_in_plane_percent": 1.44, "strain_along_growth_axis_percent": -0.76, "mean_tensile_stress_in_plane_GPa": 2.5, "mean_bond_lengths_A": {"Ga–As": 2.454, "Ga–P": 2.389}, "band_gap_eV": {"HSE06": 1.601, "HSE06 with spin–orbit coupling": 1.552}, "HSE06_valleys_above_conduction_edge_eV": {"Γ": [0.0], "L": [0.12, 0.12, 0.32, 0.32], "Δ": [0.37, 0.37, 0.39], "X": [0.4, 0.4, 0.39]}, "splitting_of_top_two_valence_bands_from_its_parents_under_this_strain_eV": 0.119, "small_cells_own_highest_level_above_the_valence_edge_eV": 0.023, "structure_before_relaxing": {"cell_A": [[7.99, 0.0, 0.0], [0.0, 11.3, 0.0], [0.0, 0.0, 7.81]], "symbols": ["Ga", "As", "Ga", "As", "Ga", "As", "Ga", "As", "Ga", "As", "Ga", "As", "Ga", "As", "Ga", "P", "Ga", "As", "Ga", "As", "Ga", "As", "Ga", "P", "Ga", "P", "Ga", "P", "Ga", "P", "Ga", "P"], "positions_A": [[0.0, 0.0, 0.976], [0.0, 1.412, 2.929], [1.998, 2.825, 2.929], [1.998, 4.238, 0.976], [0.0, 0.0, 4.881], [0.0, 1.412, 6.834], [1.998, 2.825, 6.834], [1.998, 4.238, 4.881], [0.0, 5.65, 0.976], [0.0, 7.062, 2.929], [1.998, 8.475, 2.929], [1.998, 9.888, 0.976], [0.0, 5.65, 4.881], [0.0, 7.062, 6.834], [1.998, 8.475, 6.834], [1.998, 9.888, 4.881], [3.995, 0.0, 0.976], [3.995, 1.412, 2.929], [5.993, 2.825, 2.929], [5.993, 4.238, 0.976], [3.995, 0.0, 4.881], [3.995, 1.412, 6.834], [5.993, 2.825, 6.834], [5.993, 4.238, 4.881], [3.995, 5.65, 0.976], [3.995, 7.062, 2.929], [5.993, 8.475, 2.929], [5.993, 9.888, 0.976], [3.995, 5.65, 4.881], [3.995, 7.062, 6.834], [5.993, 8.475, 6.834], [5.993, 9.888, 4.881]]}, "structure_after_relaxing": {"cell_A": [[7.99, 0.0, 0.0], [0.0, 11.3, 0.0], [0.0, 0.0, 7.817]], "symbols": ["Ga", "As", "Ga", "As", "Ga", "As", "Ga", "As", "Ga", "As", "Ga", "As", "Ga", "As", "Ga", "P", "Ga", "As", "Ga", "As", "Ga", "As", "Ga", "P", "Ga", "P", "Ga", "P", "Ga", "P", "Ga", "P"], "positions_A": [[-0.055, -0.057, 0.977], [-0.016, 1.395, 2.947], [2.003, 2.805, 2.933], [2.013, 4.27, 0.977], [-0.001, -0.103, 4.886], [-0.016, 1.395, 6.825], [2.003, 2.805, 6.838], [2.01, 4.27, 4.886], [-0.001, 5.667, 0.977], [-0.013, 7.097, 2.947], [2.047, 8.456, 2.981], [2.012, 9.873, 0.977], [-0.053, 5.62, 4.886], [-0.013, 7.097, 6.825], [2.047, 8.456, 6.79], [2.014, 9.868, 4.886], [4.048, -0.035, 0.977], [4.01, 1.398, 2.947], [5.986, 2.854, 2.983], [5.978, 4.27, 0.977], [3.997, -0.083, 4.886], [4.01, 1.398, 6.824], [5.986, 2.854, 6.788], [5.977, 4.27, 4.886], [3.998, 5.739, 0.977], [4.011, 7.093, 2.946], [5.946, 8.502, 2.934], [5.976, 9.869, 0.977], [4.046, 5.693, 4.886], [4.011, 7.093, 6.826], [5.946, 8.502, 6.837], [5.977, 9.87, 4.886]]}}, "second_layer": {"material": "Ge", "cell": "four atoms", "unstrained_a_by_Vegards_law_A": 5.65, "mean_strain_in_plane_percent": 0.0, "strain_along_growth_axis_percent": -0.0, "mean_tensile_stress_in_plane_GPa": -0.1, "mean_bond_lengths_A": {"Ge–Ge": 2.447}, "band_gap_eV": {"HSE06": 0.812, "HSE06 with spin–orbit coupling": 0.716}, "HSE06_valleys_above_conduction_edge_eV": {"L": [-0.0, -0.0, 0.0, 0.0], "Γ": [0.09], "Δ": [0.24, 0.24, 0.24], "X": [0.44, 0.44, 0.44]}, "r2SCAN_splitting_of_top_two_valence_bands_eV": 0.0, "structure_before_relaxing": {"cell_A": [[3.995, 0.0, 0.0], [0.0, 5.65, 0.0], [0.0, 0.0, 3.995]], "symbols": ["Ge", "Ge", "Ge", "Ge"], "positions_A": [[0.0, 0.0, 0.999], [0.0, 1.412, 2.996], [1.998, 2.825, 2.996], [1.998, 4.238, 0.999]]}, "structure_after_relaxing": {"cell_A": [[3.995, 0.0, 0.0], [0.0, 5.65, 0.0], [0.0, 0.0, 3.995]], "symbols": ["Ge", "Ge", "Ge", "Ge"], "positions_A": [[0.0, 0.0, 0.999], [0.0, 1.412, 2.996], [1.998, 2.825, 2.996], [1.998, 4.238, 0.999]]}}, "superlattice_before_relaxing": {"cell_A": [[7.99, 0.0, 0.0], [0.0, 11.3, 0.0], [0.0, 0.0, 31.615]], "symbols": ["Ga", "As", "Ga", "As", "Ga", "As", "Ga", "As", "Ga", "As", "Ga", "As", "Ga", "As", "Ga", "P", "Ga", "As", "Ga", "As", "Ga", "As", "Ga", "P", "Ga", "P", "Ga", "P", "Ga", "P", "Ga", "P", "Ga", "As", "Ga", "As", "Ga", "As", "Ga", "As", "Ga", "As", "Ga", "As", "Ga", "As", "Ga", "P", "Ga", "As", "Ga", "As", "Ga", "As", "Ga", "P", "Ga", "P", "Ga", "P", "Ga", "P", "Ga", "P", "Ge", "Ge", "Ge", "Ge", "Ge", "Ge", "Ge", "Ge", "Ge", "Ge", "Ge", "Ge", "Ge", "Ge", "Ge", "Ge", "Ge", "Ge", "Ge", "Ge", "Ge", "Ge", "Ge", "Ge", "Ge", "Ge", "Ge", "Ge", "Ge", "Ge", "Ge", "Ge", "Ge", "Ge", "Ge", "Ge", "Ge", "Ge", "Ge", "Ge", "Ge", "Ge", "Ge", "Ge", "Ge", "Ge", "Ge", "Ge", "Ge", "Ge", "Ge", "Ge", "Ge", "Ge", "Ge", "Ge", "Ge", "Ge", "Ge", "Ge", "Ge", "Ge", "Ge", "Ge"], "positions_A": [[7.935, 11.243, 0.977], [7.974, 1.395, 2.947], [2.003, 2.805, 2.933], [2.013, 4.27, 0.977], [7.989, 11.197, 4.886], [7.974, 1.395, 6.825], [2.003, 2.805, 6.838], [2.01, 4.27, 4.886], [7.99, 5.667, 0.977], [7.977, 7.097, 2.947], [2.047, 8.456, 2.981], [2.012, 9.873, 0.977], [7.937, 5.62, 4.886], [7.977, 7.097, 6.825], [2.047, 8.456, 6.79], [2.014, 9.868, 4.886], [4.048, 11.265, 0.977], [4.01, 1.398, 2.947], [5.986, 2.854, 2.983], [5.978, 4.27, 0.977], [3.997, 11.217, 4.886], [4.01, 1.398, 6.824], [5.986, 2.854, 6.788], [5.977, 4.27, 4.886], [3.998, 5.739, 0.977], [4.011, 7.093, 2.946], [5.946, 8.502, 2.934], [5.976, 9.869, 0.977], [4.046, 5.693, 4.886], [4.011, 7.093, 6.826], [5.946, 8.502, 6.837], [5.977, 9.87, 4.886], [7.935, 11.243, 8.794], [7.974, 1.395, 10.764], [2.003, 2.805, 10.751], [2.013, 4.27, 8.794], [7.989, 11.197, 12.703], [7.974, 1.395, 14.642], [2.003, 2.805, 14.655], [2.01, 4.27, 12.703], [7.99, 5.667, 8.794], [7.977, 7.097, 10.764], [2.047, 8.456, 10.799], [2.012, 9.873, 8.794], [7.937, 5.62, 12.703], [7.977, 7.097, 14.642], [2.047, 8.456, 14.608], [2.014, 9.868, 12.703], [4.048, 11.265, 8.794], [4.01, 1.398, 10.765], [5.986, 2.854, 10.8], [5.978, 4.27, 8.794], [3.997, 11.217, 12.703], [4.01, 1.398, 14.642], [5.986, 2.854, 14.606], [5.977, 4.27, 12.703], [3.998, 5.739, 8.794], [4.011, 7.093, 10.763], [5.946, 8.502, 10.751], [5.976, 9.869, 8.794], [4.046, 5.693, 12.703], [4.011, 7.093, 14.643], [5.946, 8.502, 14.655], [5.977, 9.87, 12.703], [7.99, 0.0, 16.633], [7.99, 1.412, 18.631], [1.998, 2.825, 18.631], [1.998, 4.238, 16.633], [7.99, 0.0, 20.628], [7.99, 1.412, 22.626], [1.998, 2.825, 22.626], [1.998, 4.238, 20.628], [7.99, 0.0, 24.624], [7.99, 1.412, 26.621], [1.998, 2.825, 26.621], [1.998, 4.238, 24.624], [7.99, 0.0, 28.619], [7.99, 1.412, 30.616], [1.998, 2.825, 30.616], [1.998, 4.238, 28.619], [7.99, 5.65, 16.633], [7.99, 7.062, 18.631], [1.998, 8.475, 18.631], [1.998, 9.888, 16.633], [7.99, 5.65, 20.628], [7.99, 7.062, 22.626], [1.998, 8.475, 22.626], [1.998, 9.888, 20.628], [7.99, 5.65, 24.624], [7.99, 7.062, 26.621], [1.998, 8.475, 26.621], [1.998, 9.888, 24.624], [7.99, 5.65, 28.619], [7.99, 7.062, 30.616], [1.998, 8.475, 30.616], [1.998, 9.888, 28.619], [3.995, 0.0, 16.633], [3.995, 1.412, 18.631], [5.993, 2.825, 18.631], [5.993, 4.238, 16.633], [3.995, 0.0, 20.628], [3.995, 1.412, 22.626], [5.993, 2.825, 22.626], [5.993, 4.238, 20.628], [3.995, 0.0, 24.624], [3.995, 1.412, 26.621], [5.993, 2.825, 26.621], [5.993, 4.238, 24.624], [3.995, 0.0, 28.619], [3.995, 1.412, 30.616], [5.993, 2.825, 30.616], [5.993, 4.238, 28.619], [3.995, 5.65, 16.633], [3.995, 7.062, 18.631], [5.993, 8.475, 18.631], [5.993, 9.888, 16.633], [3.995, 5.65, 20.628], [3.995, 7.062, 22.626], [5.993, 8.475, 22.626], [5.993, 9.888, 20.628], [3.995, 5.65, 24.624], [3.995, 7.062, 26.621], [5.993, 8.475, 26.621], [5.993, 9.888, 24.624], [3.995, 5.65, 28.619], [3.995, 7.062, 30.616], [5.993, 8.475, 30.616], [5.993, 9.888, 28.619]]}, "superlattice_after_relaxing": {"cell_A": [[7.99, 0.0, 0.0], [0.0, 11.3, 0.0], [0.0, 0.0, 31.615]], "symbols": ["Ga", "As", "Ga", "As", "Ga", "As", "Ga", "As", "Ga", "As", "Ga", "As", "Ga", "As", "Ga", "P", "Ga", "As", "Ga", "As", "Ga", "As", "Ga", "P", "Ga", "P", "Ga", "P", "Ga", "P", "Ga", "P", "Ga", "As", "Ga", "As", "Ga", "As", "Ga", "As", "Ga", "As", "Ga", "As", "Ga", "As", "Ga", "P", "Ga", "As", "Ga", "As", "Ga", "As", "Ga", "P", "Ga", "P", "Ga", "P", "Ga", "P", "Ga", "P", "Ge", "Ge", "Ge", "Ge", "Ge", "Ge", "Ge", "Ge", "Ge", "Ge", "Ge", "Ge", "Ge", "Ge", "Ge", "Ge", "Ge", "Ge", "Ge", "Ge", "Ge", "Ge", "Ge", "Ge", "Ge", "Ge", "Ge", "Ge", "Ge", "Ge", "Ge", "Ge", "Ge", "Ge", "Ge", "Ge", "Ge", "Ge", "Ge", "Ge", "Ge", "Ge", "Ge", "Ge", "Ge", "Ge", "Ge", "Ge", "Ge", "Ge", "Ge", "Ge", "Ge", "Ge", "Ge", "Ge", "Ge", "Ge", "Ge", "Ge", "Ge", "Ge", "Ge", "Ge"], "positions_A": [[7.932, 11.224, 0.95], [7.972, 1.306, 2.969], [2.0, 2.704, 2.939], [2.006, 4.207, 1.007], [7.989, 11.115, 4.901], [7.975, 1.317, 6.835], [2.003, 2.727, 6.832], [2.011, 4.192, 4.879], [7.991, 5.629, 0.948], [7.976, 7.013, 2.956], [2.046, 8.369, 2.991], [2.005, 9.843, 1.015], [7.937, 5.542, 4.896], [7.978, 7.018, 6.836], [2.047, 8.376, 6.794], [2.014, 9.789, 4.89], [4.052, 11.236, 0.929], [4.012, 1.306, 2.953], [5.988, 2.758, 3.001], [5.985, 4.212, 1.021], [3.997, 11.136, 4.896], [4.01, 1.32, 6.833], [5.987, 2.774, 6.791], [5.977, 4.192, 4.891], [3.996, 5.675, 1.019], [4.013, 7.011, 2.989], [5.946, 8.42, 2.941], [5.984, 9.828, 1.0], [4.046, 5.614, 4.913], [4.01, 7.014, 6.844], [5.945, 8.421, 6.835], [5.977, 9.791, 4.888], [7.935, 11.166, 8.802], [7.974, 1.313, 10.776], [2.003, 2.722, 10.742], [2.013, 4.189, 8.789], [7.989, 11.098, 12.707], [7.982, 1.353, 14.613], [1.999, 2.783, 14.678], [2.013, 4.188, 12.684], [7.99, 5.588, 8.805], [7.976, 7.021, 10.776], [2.048, 8.376, 10.788], [2.011, 9.797, 8.791], [7.94, 5.528, 12.708], [7.983, 7.039, 14.635], [2.053, 8.426, 14.639], [2.016, 9.779, 12.691], [4.048, 11.187, 8.803], [4.011, 1.318, 10.779], [5.987, 2.773, 10.792], [5.979, 4.191, 8.791], [3.996, 11.126, 12.715], [4.002, 1.358, 14.634], [5.99, 2.823, 14.629], [5.976, 4.186, 12.687], [3.998, 5.657, 8.803], [4.012, 7.016, 10.762], [5.944, 8.424, 10.73], [5.976, 9.793, 8.782], [4.044, 5.605, 12.691], [4.004, 7.024, 14.615], [5.939, 8.441, 14.639], [5.975, 9.78, 12.674], [7.988, 0.013, 16.662], [7.992, 1.506, 18.61], [2.001, 2.927, 18.634], [2.001, 4.277, 16.598], [7.99, 0.088, 20.612], [7.99, 1.494, 22.615], [1.998, 2.906, 22.633], [1.996, 4.318, 20.638], [7.99, 0.081, 24.613], [7.991, 1.498, 26.605], [1.998, 2.913, 26.628], [1.998, 4.322, 24.628], [7.99, 0.099, 28.603], [7.981, 1.431, 30.647], [2.001, 2.841, 30.588], [1.996, 4.326, 28.633], [7.99, 5.684, 16.671], [7.992, 7.153, 18.629], [1.997, 8.569, 18.63], [2.007, 9.905, 16.587], [7.991, 5.732, 20.622], [7.99, 7.146, 22.617], [1.997, 8.558, 22.626], [1.997, 9.972, 20.63], [7.99, 5.733, 24.612], [7.991, 7.142, 26.608], [1.997, 8.557, 26.628], [1.998, 9.967, 24.627], [7.988, 5.746, 28.608], [7.986, 7.103, 30.635], [1.997, 8.504, 30.579], [1.996, 9.982, 28.622], [3.997, 0.028, 16.687], [3.994, 1.509, 18.631], [5.99, 2.923, 18.62], [5.99, 4.279, 16.583], [3.996, 0.084, 20.621], [3.996, 1.493, 22.619], [5.992, 2.907, 22.626], [5.994, 4.318, 20.627], [3.995, 0.081, 24.614], [3.995, 1.498, 26.604], [5.992, 2.91, 26.625], [5.992, 4.321, 24.625], [3.996, 0.094, 28.596], [4.004, 1.433, 30.629], [5.989, 2.857, 30.584], [5.994, 4.33, 28.625], [3.996, 5.713, 16.602], [3.994, 7.155, 18.598], [5.993, 8.563, 18.633], [5.983, 9.907, 16.596], [3.995, 5.73, 20.601], [3.996, 7.144, 22.606], [5.993, 8.559, 22.632], [5.993, 9.97, 20.632], [3.995, 5.735, 24.612], [3.994, 7.141, 26.619], [5.993, 8.554, 26.644], [5.992, 9.966, 24.638], [3.998, 5.742, 28.628], [3.999, 7.105, 30.66], [5.993, 8.531, 30.628], [5.994, 9.984, 28.642]]}, "run_times": ["r²SCAN+rVV10 relaxation of a strained layer in VASP, 2 runs (4 to 32 atoms): 65 to 1,302 s each on 16 vCPUs (Intel Xeon).", "r²SCAN and HSE06 levels of a strained layer in VASP, 2 runs (4 to 32 atoms): 246 to 1,620 s each on 16 vCPUs (AMD EPYC, Intel Xeon).", "r²SCAN levels of a strained layer, without and with spin–orbit coupling, in VASP, 2 runs (4 to 32 atoms): 62 to 630 s each on 16 vCPUs (Intel Xeon).", "r²SCAN relaxation of the superlattice in VASP (128 atoms): 1,875 s on 60 vCPUs (AMD EPYC)."]}